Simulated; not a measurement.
{"formula": "Co2PtTe6", "space_group": "P-31m", "property": "optical response and colour of a metal", "method": {"name": "r²SCAN+rVV10", "program": "dft", "known_error": "In our tests on 21 metals, its reflectance near 633 nm missed the measured one by 4 percentage points in the median, but by 19 to 28 in copper, TiN and AuAl₂, and in an earlier test by 38 in VN."}, "notes": ["The spectrum is that of independent particles, without local fields or spin–orbit coupling. The free electrons' damping isn't calculated, but taken as 0.1 eV. The transitions between bands are smeared by 0.1 eV, and their lifetimes, which would smooth peaks and dips, are left out.", "A reflectance is a flat surface's at normal incidence, and the colour is that of its mirror reflection in daylight. They and ε are means over polarisations. The film is free-standing and has that mean ε, and the sunlight is AM1.5G. The sphere is far smaller than the wavelength, and a value for a range is a mean over photon energy. The dip is the lowest clear local minimum from 390 to 750 nm, and its place is only rough.", "Local fields would change ε most for light polarised perpendicular to its layers.", "The lowest plasmon is taken as the first energy at which ε₁ rises through zero with an ε₂ under 2, or under 5 if that zero is sharp. The strongest peak of energy loss can lie far higher. Over 8 eV ε₁ often grazes zero, so the plasmon can be many eV wide, and another zero could have counted. Its energy hasn't been tested against measurement."], "structure": {"cell": {"a": 6.702, "c": 5.396}, "sites": [["Co", "2c", "1/3", "2/3", 0], ["Pt", "1a", 0, 0, 0], ["Te", "6k", 0.3483, 0, 0.2434]], "relaxed_in": "r²SCAN+rVV10", "starting_structure": "a calculated one from the Alexandria database"}, "values": {"unscreened_plasma_energy_of_free_electrons_eV": 4.36, "least_unscreened_plasma_energy_over_polarisations_eV": 3.39, "polarisation_of_plasmon_and_onset": "across c", "lowest_plasmon_eV": 18.74, "interband_onset_eV": null, "reflectance_percent": {"450 nm": 54, "550 nm": 56, "633 nm": 52, "650 nm": 52}, "permittivity_at_633_nm": {"ε1": 2.6, "ε2": 20}, "dip_in_reflectance": {"wavelength_nm": 630, "reflectance_percent": 52}, "interband_ε2": {"0.5 eV": 20, "0.75 eV": 21, "1 eV": 21, "1.25 eV": 27, "1.5 eV": 24, "2 eV": 20, "3 eV": 12, "5 eV": 7.2}, "colour_CIELAB": {"L*": 79, "a*": -4, "b*": 2, "C*": 4}, "sunlight_absorbed_by_an_opaque_piece_percent": 44, "daylight_through_a_10_nm_film_percent": 21, "width_of_hyperbolic_range_eV": 0.0, "absorption_of_a_small_sphere_in_water_um2_per_um3": {"400 to 700 nm": 16, "700 to 1350 nm": 5.2}, "mean_interband_ε2_from_800_to_2500_nm": 23}, "ground_state": {"method": "r²SCAN+rVV10", "program": "dft", "energy_above_hull_meV_per_atom": 11, "magnetic_order": "none"}, "notes_on_the_results": {"notes": ["The free electrons' plasma energy is 4.36 eV (4.8 across c and 3.4 along c). The plasmon is given for light polarised across c, where the crystal conducts best. That polarisation's ε₁ first rises through zero at 1.02 eV, but with an ε₂ of 24 that is too damped to count as a plasmon. The lowest zero that is sharp, or has little loss, is the plasmon at 18.74 eV.", "Up to 8 eV, the mean ε₂ of the transitions between bands has local peaks of 28 at 1.3 eV and 6.0 at 6.8 eV. For light polarised across c, the ε₂ of the transitions between bands is already over 1 at 0.3 eV, the lowest energy that is looked at, so no onset is given. A clear window, in which it stays under 1 just above the plasmon, is looked for only where the plasmon lies under 5 eV.", "At 633 nm, depending on the polarisation, it reflects 54% across c and 48% along c, a contrast of 7 points by the unrounded values.", "The absorption of a small sphere of it in water has no strong, clear peak between 0.5 and 5 eV, but rises to 69 μm² per μm³ by 5 eV. The sphere's plasmon needs ε₁ near −3.5 and a small ε₂.", "From 2.09 eV to 3.58 eV, ε₁ is negative for one polarisation and positive for another, and that is the widest of several such stretches. But to count as hyperbolic it has to be larger in size than ε₂ in both, and no such range is 0.05 eV wide. Within that stretch it comes nearest at 2.96 eV, where ε is −3.9 + 11i across c and 4.2 + 13i along c."]}, "run_times": {"this_property": ["r²SCAN+rVV10 single point with independent-particle optics (9 atoms, 324 k-points, 149 bands, k·p interpolation between the k-points): 1.7 min on 4 vCPUs (AMD EPYC)."]}}